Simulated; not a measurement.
{"formula": "AgSnF5", "space_group": "C2/c", "property": "surface energy and band edges", "of": {"face": "(1 1 0)", "termination": "Ag, with F at 0.97 Å beneath it as cut"}, "method": {"name": "r²SCAN on a slab, with HSE06 for the band edges that are marked so", "program": "dft", "known_error": "In our tests on ten faces, ionisation energies were on average 0.4 eV off in HSE06 and 0.8 in r²SCAN, and up to 1.1 and 1.7 too low (MgO), and seven faces' affinities 0.3 and 0.4 eV off on average, and up to 0.9 and 1.2; the surface energy is untested."}, "notes": ["The cut isn't flat, but goes round some atoms.", "The cut breaks 13.6 Ag–F (2.34 to 2.60 Å) bonds per nm², for the two new faces together.", "The slab is bare and stoichiometric. A learned potential (PET-OMat) chose its cut and starting positions, from which r²SCAN relaxed it, with its middle held. A reconstruction may have been missed.", "The values leave out spin–orbit coupling.", "The remaining notes are on the crystal's structure and ground state.", "r²SCAN puts Cu's and Ag's filled d levels too high, so such a compound's gap is typically 1 to 2 eV too narrow, and can close."], "caution": "Some of these results are doubtful; see the notes after them.", "structure": {"cell": {"a": 9.196, "b": 6.722, "c": 8.168, "beta": 113.82}, "sites": [["Ag", "4e", 0, 0.5148, 0.25], ["Sn", "4a", 0, 0, 0], ["F", "4e", 0, 0.9694, 0.25], ["F", "8f", 0.0455, 0.2842, 0.503], ["F", "8f", 0.2248, 0.0607, 0.1089]], "relaxed_in": "r²SCAN", "starting_structure": "a calculated one from the Open Quantum Materials Database", "slab": {"atoms": 42, "thickness_A": 15.8, "surface_cell": {"a": 5.7, "b": 8.17, "gamma": 71.0}}}, "values": {"surface_energy_J_per_m2": 0.22, "ionisation_energy_eV": 7.29, "electron_affinity_eV": 5.45, "ionisation_energy_hse06_eV": 8.35, "electron_affinity_hse06_eV": 5.08, "gap_at_face_eV": 1.84, "tensile_surface_stress_averaged_over_directions_N_per_m": 0.0, "outer_atoms_move_out_from_slab_middle_A": {"Ag": -1.4}}, "ground_state": {"method": "r²SCAN", "program": "dft", "energy_above_hull_meV_per_atom": 2, "magnetic_order": "none"}, "notes_on_the_results": {"notes": ["Relaxing moves Ag atoms by up to 1.6 Å, so the values are of a face that has rearranged, and may no longer end as it was cut.", "The surface energy isn't converged with thickness: a thinner slab gives 0.3 J/m².", "The surface stress isn't converged with thickness: a thinner slab gives -0.5 N/m.", "Another cut of this face, which the learned potential puts about as low or lower, wasn't calculated to the end or failed a check.", "The remaining notes are on the crystal's structure and ground state.", "The crystal's relaxation moved far from the starting structure."]}, "run_times": {"this_property": ["The learned potential PET-OMat, first guess at the structure, which DFT may not use (14 atoms): 24 s on 4 vCPUs (Intel Xeon).", "The learned potential PET-OMat, screening and relaxations of candidate slabs, 3 runs (at most 128 atoms): from 1.9 min (1 face) to 11 min (15 faces) on 16 vCPUs, summing to 15 min.", "r²SCAN relaxation in a fixed cell, 8 runs (cell with vacuum): from 19 s (28 atoms, 6 k-points, 5 steps) to 2.2 min (84 atoms, 3 k-points, 8 steps) on 16 vCPUs (Intel Xeon), summing to 8.2 min.", "r²SCAN single point, 9 runs (cell with vacuum): from 11 s (28 atoms, 12 k-points) to 71 s (126 atoms, 6 k-points) on 16 vCPUs (Intel Xeon), summing to 4.7 min.", "r²SCAN single point, 5 runs: from 11 s (14 atoms, 54 k-points) to 74 s (28 atoms, 6 k-points, cell with vacuum) on 4 vCPUs (Intel Xeon), summing to 2.5 min.", "r²SCAN single point with band energies, 4 runs (cell with vacuum): from 46 s (42 atoms, 12 k-points, bands at 29 k-points) to 3.8 min (126 atoms, 6 k-points, bands at 14 k-points) on 16 vCPUs (Intel Xeon), summing to 6.6 min.", "r²SCAN single point with band energies, 2 runs (14 atoms, bands at 1 k-point): 11 s (45 k-points) and 14 s (48 k-points) on 4 vCPUs (Intel Xeon).", "HSE06 single point, 4 runs: from 25 s (14 atoms, 48 k-points) to 2.6 min (84 atoms, 2 k-points, cell with vacuum) on 16 vCPUs (Intel Xeon), summing to 5.0 min.", "Together these used 11 vCPU-hours.", "These runs were for 4 cuts of its faces together."]}}